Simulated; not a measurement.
{"formula": "Zn2FeSbO6", "space_group": "R3", "property": "lattice thermal conductivity", "of": {"temperature_K": 600}, "method": {"name": "the phonons' Boltzmann equation with three-phonon, four-phonon and isotope scattering but none by spins, and wave-like tunnelling between branches, on forces from r²SCAN+U", "program": "The DFT code, phono3py 4.13 and FourPhonon 1.3, with our own scripts for the force constants", "known_error": "In our test of r²SCAN near 300 K on 7 crystals with such strongly damped phonons, it was typically a factor of 1.4 from the measured value, and mostly too low. None of those was a metal or a magnet, or held hydrogen."}, "notes": ["The crystal is taken as perfectly ordered, and any mixing of its elements on one kind of site, as in a solid solution, would usually lower the conductivity, and greatly if their masses differ widely.", "The conductivity is a mean over directions, for the perfect lattice as it is at 0 K, whether or not that survives to this temperature.", "The force constants were fitted to the forces in 70 randomly displaced supercells, with Born charges found by perturbation theory with PBEsol+U, on the crystal as relaxed in that, with a U of 3.5 eV on Fe.", "The strongest bonds set the cubic forces' share, which says little of a loosely held atom.", "The carriers' medians are weighted by the heat that each mode carries, and that of the free path needn't be the product of the other two. These medians follow whichever modes still carry the heat, so more scattering can raise them.", "Branches are counted from the lowest at each wavevector.", "The phonons' mesh has 1,089 wavevectors, and a listed mode's share of the heat is that of all its equivalent wavevectors together. The modes nearest Γ also stand for the longer waves that the mesh misses, so their shares, and those of the lowest frequencies, depend on the mesh. The four-phonon rates are sampled at random, so the lifetime and share of a mode that is scattered mostly that way can be far off.", "Tunnelling between branches is in the conductivity, and is left out of the shares of the heat and of the medians.", "An element's sites are numbered in the order in which the structure lists them.", "The heat capacity and the diffusivity too are the vibrations' alone.", "Wavevectors q are in the reciprocal axes of the conventional cell.", "The values leave out spin–orbit coupling.", "The remaining notes are on the crystal's structure and ground state.", "In our tests on oxides, the gap in r²SCAN with a U missed measured ones by 0.5 eV on average, and was about as often too wide as too narrow.", "r²SCAN+U can choose the wrong magnetic order, or give one to a crystal that really has none."], "caution": "Some of these results are doubtful; see the notes after them.", "values": {"conductivity_W_per_m_K": 3.0, "conductivity_by_axis_W_per_m_K": {"a": 3.0, "b": 3.0, "c": 3.1}, "isotopically_pure_conductivity_W_per_m_K": 3.0, "conductivity_in_100_nm_grains_W_per_m_K": 2.4, "frequency_below_which_heat_is_carried_in_100_nm_grains_cm-1": {"50%": 73, "90%": 245}, "percent_of_heat_by_the_lowest_three_branches_in_100_nm_grains": 71, "lattice_thermal_diffusivity_mm2_per_s": 0.83, "isochoric_heat_capacity_MJ_per_m3_K": 3.62, "heat_carriers": {"median_free_path_nm": 19, "median_speed_km_per_s": 3.3, "median_lifetime_ps": 4.9, "percent_of_heat_capacity_that_carries_half_the_heat": 0.35}, "frequency_below_which_heat_is_carried_cm-1": {"50%": 64, "90%": 200}, "percent_of_heat_by_frequency_cm-1": {"0 to 50": 37, "50 to 100": 39, "100 to 150": 7, "150 to 200": 8, "200 to 250": 3, "250 to 300": 3, "over 300": 5}, "percent_of_heat_by_branch": {"1": 18, "2": 34, "3": 27, "4": 2, "5": 2, "6": 1, "7 to 30": 17}, "modes_that_carry_the_most_heat": [{"branch": 3, "at": "q = (1/11, 0, 0)", "equivalent_wavevectors": 6, "frequency_cm-1": 49, "speed_km_per_s": 7.2, "lifetime_ps": 12, "percent_of_heat": 9.2}, {"branch": 3, "at": "q = (0, 0, 1/3)", "equivalent_wavevectors": 2, "frequency_cm-1": 53, "speed_km_per_s": 6.4, "lifetime_ps": 19, "percent_of_heat": 5.7}, {"branch": 2, "at": "q = (1/11, 0, 0)", "equivalent_wavevectors": 6, "frequency_cm-1": 25, "speed_km_per_s": 3.7, "lifetime_ps": 24, "percent_of_heat": 4.9}, {"branch": 2, "at": "q = (1/11, 0, 1/3)", "equivalent_wavevectors": 6, "frequency_cm-1": 39, "speed_km_per_s": 3.6, "lifetime_ps": 23, "percent_of_heat": 4.7}, {"branch": 2, "at": "q = (0, 1/11, 1/3)", "equivalent_wavevectors": 6, "frequency_cm-1": 39, "speed_km_per_s": 3.5, "lifetime_ps": 17, "percent_of_heat": 3.3}, {"branch": 3, "at": "q = (1/11, 0, 1/3)", "equivalent_wavevectors": 6, "frequency_cm-1": 70, "speed_km_per_s": 6.2, "lifetime_ps": 5.0, "percent_of_heat": 3.0}, {"branch": 1, "at": "q = (1/11, 0, 0)", "equivalent_wavevectors": 6, "frequency_cm-1": 23, "speed_km_per_s": 3.3, "lifetime_ps": 17, "percent_of_heat": 2.8}, {"branch": 3, "at": "q = (0, 1/11, 1/3)", "equivalent_wavevectors": 6, "frequency_cm-1": 69, "speed_km_per_s": 6.1, "lifetime_ps": 4.8, "percent_of_heat": 2.8}], "heat_capacity_weighted_anharmonic_linewidth_percent_of_frequency": 5.8, "cubic_forces_at_classical_thermal_displacements_percent_of_harmonic": 21, "four_phonon_percent_of_heat_carrying_phonons_scattering": 22, "tunnelling_percent_of_conductivity": 24}, "structure": {"cell": {"a": 5.177, "c": 13.759}, "sites": [["Zn", "3a", 0, 0, 0], ["Zn", "3a", 0, 0, 0.4954], ["Fe", "3a", 0, 0, 0.2184], ["Sb", "3a", 0, 0, 0.7135], ["O", "9b", 0.0396, 0.3468, 0.7857], ["O", "9b", 0.0425, 0.6872, 0.2874]], "relaxed_in": "r²SCAN+U (U = 2.5 eV on Fe)", "starting_structure": "a calculated one from the Alexandria database"}, "ground_state": {"method": "r²SCAN+U", "program": "dft", "energy_above_hull_meV_per_atom": 21, "magnetic_order": "antiferromagnetic"}, "notes_on_the_results": {"notes": ["The forces are those of the antiferromagnetic state that was calculated, at 0 K. Its spins then have less symmetry than the crystal, so the fit averages the force constants over their domains, and misses the harmonic forces by 0.6%. Heat that the spins carry is left out, and so is their scattering of phonons. That scattering would lower the lattice's part, above all where the spins are disordered. In our test at 300 K, MnF₂, MnO and MnTe, and NiO and Fe₂O₃ with a U, came out at 0.7 to 1.4 times their measured conductivities, but Cr₂O₃ at 3.4 times.", "The conductivity would be 22% higher without four-phonon scattering, and unchanged in the relaxation-time approximation.", "Our own correction for the longest sound waves, which phono3py's mesh samples poorly, gives 13% of the conductivity.", "The grains' walls are taken to scatter every phonon. The conductivity in grains includes 0.72 W/(m K) of tunnelling, which was calculated again with the walls' scattering added to the modes' widths.", "Tunnelling isn't calculated again for the mean values without four-phonon scattering and with one isotope of each element, but is held at 0.72 W/(m K).", "By the fitted force constants, the lowest optical mode at Γ is 111 cm⁻¹, moving the atoms mostly along c, with 85% of its kinetic energy on Zn (62% on Zn1 and 23% on Zn2); and the lowest mode of the waves that double the cell, at q = (0, 1/2, 1), is 89 cm⁻¹, with 56% of its kinetic energy on Zn (32% on Zn1 and 24% on Zn2), 22% on Sb and 14% on O. A mode can be low because its atoms are heavy, so these shares needn't show which atom is held most loosely.", "At 600 K its phonons are strongly damped. Heat then also shifts their frequencies, which is left out, and can change the value by a third or more.", "A separate calculation of its harmonic spectrum, by frozen waves, found no imaginary mode at its own wavevectors."]}, "run_times": {"this_property": ["Drawing of randomly displaced supercells: 2 s on 4 vCPUs (Intel Xeon).", "r²SCAN+U single point, 74 runs (spin-polarised): from 8 s (60 atoms, 6 k-points) to 46 s (100 atoms, 6 k-points) on 16 vCPUs (AMD EPYC), summing to 29 min.", "PBEsol+U single point (20 atoms, 48 k-points, spin-polarised): 32 s on 4 vCPUs (AMD EPYC).", "PBEsol+U single point (20 atoms, 192 k-points, spin-polarised): 28 s on 16 vCPUs (AMD EPYC).", "PBEsol+U relaxation (20 atoms, 48 k-points, spin-polarised, 6 steps): 16 s on 16 vCPUs (AMD EPYC).", "PBEsol+U single point with band energies, 2 runs (20 atoms, 192 k-points, spin-polarised): 24 s (bands at 14 k-points) and 37 s (bands at 133 k-points) on 16 vCPUs (AMD EPYC).", "PBEsol+U DFPT permittivity and Born charges with their ground state (20 atoms, 72 k-points, further k-points of its own for the field's response, spin-polarised): 76 s on 16 vCPUs (AMD EPYC).", "phono3py and FourPhonon, phonon Boltzmann transport with three-phonon scattering and randomly sampled four-phonon processes, after a fit of force constants to given forces (10 atoms, 1,089 three-phonon q-points): 4.1 min on 16 vCPUs (Intel Xeon).", "Together these used 9.5 vCPU-hours."]}}